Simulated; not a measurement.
{"formula": "Hf3N4", "space_group": "I-43d", "property": "the elastic constants, and the bulk, shear and Young's moduli", "method": {"name": "small strains, starting from the crystal as relaxed in r²SCAN+rVV10", "program": "our DFT code", "run_in": "r²SCAN+rVV10", "as_run": ["Our DFT code strained the relaxed crystal, in r²SCAN+rVV10."], "in_general": "The cell is strained slightly along each independent direction, its atoms are relaxed, and the elastic constants are read from the stresses, in the ground state's own method and magnetic order. The moduli are Hill's means for a dense polycrystal at 0 K. They say how a perfect crystal gives at first, and nothing of when it yields or breaks. Our DFT code, VASP or ABINIT gives the forces and stresses, and our own scripts fit the constants to them. Outside our DFT code they also relax the atoms, and they correct VASP's stress for its cutoff."}, "notes": ["Our DFT code strained the relaxed crystal, in r²SCAN+rVV10."], "values": {"bulk_modulus_in_GPa": 234, "shear_modulus_in_GPa": 130, "Young's_modulus_in_GPa": 329}, "structure": {"cell": {"a": 6.686}, "sites": [["Hf", "12a", 0.375, 0, 0.25], ["N", "16c", 0.0661, 0.0661, 0.0661]], "relaxed_in": "r²SCAN+rVV10", "starting_structure": "a measured one from the Crystallography Open Database"}, "notes_on_the_results": {"notes": ["Elastic constants in GPa (atoms relaxed under strains of about 1%): C₁₁ = 433, C₁₂ = 134, C₄₄ = 119.", "A polycrystal, by Hill's mean: bulk modulus 234 GPa, shear modulus 130 GPa, Young's modulus 329 GPa, Poisson's ratio 0.26."]}, "run_times": {"this_calculation": ["Our DFT code, r²SCAN+rVV10 relaxation in a fixed cell for the elastic constants, 2 runs (14 atoms, 5×5×5 k-mesh, 5 steps): 12 to 14 s each on 16 vCPUs (AMD EPYC).", "Our DFT code, r²SCAN+rVV10 relaxation in a fixed cell for the elastic constants (14 atoms, 5×5×5 k-mesh, 1 step): 7 s on 4 vCPUs (Intel Xeon).", "Together these used 7.4 vCPU-minutes."]}}